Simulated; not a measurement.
{"formula": "SiC", "crystal": "4H-SiC", "space_group": "P6_3mc", "property": "how much a point defect lowers the lattice thermal conductivity", "of": {"defect": "Pt on Si's site", "site": "2b (0.3333, 0.6667, 0.25)", "charge": 2, "unpaired_electrons": 0, "guest's_distance_from_that_site_in_r²SCAN_Å": 0.02, "masses_amu": {"Pt": 195.1, "Si": 28.1}, "1e20_per_cm3_as_percent_of_the_atoms": 0.1}, "series": ["Defects on Si's site in 4H-SiC, at a charge of +2, as scatterers of heat", "Pt on Si's site in 4H-SiC, at each charge, as a scatterer of heat", "Pt on Si's site in different crystals, at a charge of +2, as a scatterer of heat"], "method": {"programs": "VASP 6.6.1 for the forces, phono3py 4.13 for three-phonon scattering and the Boltzmann equation, FourPhonon 1.3 for four-phonon scattering, and our own scripts for the sum over the three lowest branches, isotope scattering (by Tamura's formula), relaxations, force constants and T-matrix", "steps": ["The defect's spin and starting structure were taken from a separate search of ours in VASP, among several structures. By that search's energies in r²SCAN, set against HSE06's band edges, this is its stable charge for Fermi levels from 0 to 0.81 eV above the valence-band top, in a gap of 3.14 eV.", "It was relaxed in r²SCAN in supercells of 72 and 256 sites, and from r²SCAN's structure in HSE06 and in PBEsol in 72, each at that method's own lattice constants, in a uniform background charge. Since one k-point can distort a defect in the small supercell, r²SCAN relaxed it there with 3 symmetric ones, and the force that one alone then leaves was taken out of the other two methods' relaxations. Its distances and stretching constants are given for the large supercell in r²SCAN, and for the small one in the other two.", "In each of those, force constants were calculated for the guest and its first neighbours, and for any far-moved or spin-bearing atoms and their neighbours, by moves of ±0.02 Å, with symmetry used for equivalent atoms. In r²SCAN's small supercell that was done for the nearest 17 atoms, out to about the second neighbours, and every method takes the outer ones' part from there. HSE06 and PBEsol take the change from the small supercell to the large one from r²SCAN. Further out, to about 8 Å, the change in the force constants comes from the defect's strain and the pure crystal's third-order constants.", "Each phonon's rate of scattering is the T-matrix's, which holds to all orders for one defect in an endless crystal (after Mingo and others, 2010). It's averaged over the defect's orientations, multiplied by the concentration, and added to the phonon's other rates. A rate that is given for a frequency is a weighted mean over the phonons within about 12% of it, each scaled to it as the fourth power (or within about 20% and as the square, for the pure crystal's). So near a sharp resonance it can be far from the rate at that very frequency. Mass and bonds interfere, so their separate parts don't add up to the whole. A resonance here is a frequency at which one scattering channel's phase shift rises through an odd multiple of π/2, where that channel scatters as strongly as it can. It may be sharp or very broad, and is counted only if the shift goes on by at least 0.1π before it falls back. The shifts are found with the crystal's spectrum smoothed over about 0.2% of its highest frequency, so a resonance that needs a sharper feature of that spectrum, such as a flat band's edge, isn't counted. In 200 tests on coarser grids of frequencies and wavevectors, 96% gave the same result within 3%. In the others the lowest resonance moved by up to 60%, or was found on only one grid.", "The pure crystal was relaxed in each method, at 0 K and with no thermal expansion. HSE06's was relaxed in r²SCAN with the hybrid's change in the forces and stress added, as found in a supercell of 72 atoms.", "Its harmonic force constants come from moving each atom by ±0.02 Å, in r²SCAN in a supercell of 256 atoms. HSE06's and PBEsol's are those, plus the method's own difference from r²SCAN in 72 atoms. Each supercell has one k-point, away from Γ, and a cutoff of 420 eV. The dipoles' long-range part has VASP's Born charges in PBEsol, and the electronic permittivity in r²SCAN from our DFT code. It's multiplied by 1.02 in HSE06 and 0.92 in PBEsol, as fitted to their distant force constants.", "Its third- and fourth-order constants were fitted to the forces in small, randomly shaken supercells, in r²SCAN and in PBEsol. HSE06 has no fit of its own. It takes r²SCAN's, with the third order multiplied by 1.03, the ratio of the two methods' cubic forces in one shaken supercell.", "The conductivity is the lattice's alone, with three-phonon, four-phonon and natural isotope scattering, and is a mean over directions unless one is named. Relaxation times were summed over a mesh of 3,703 wavevectors, except in the three lowest branches, which our own script summed over 6,000 distinct ones that crowd towards Γ. There the three- and four-phonon rates are interpolated, with the three-phonon ones near Γ calculated on meshes two and four times as fine. For longer waves than were calculated, both are taken to fall as the square of the frequency. What the full solution of the Boltzmann equation adds to the relaxation times' result was taken from a mesh of 1,125 wavevectors, and the tunnelling between branches was added."], "known_error": "This method missed our pass mark against measurements at 300 K. For 11 impurities that give few free carriers, r²SCAN's added thermal resistivity is typically off by a factor of 1.6, either way, where the mark was 1.5. The worst three are off by 2.5 to 3, and the conductivity itself typically by 22%. Of 21 pairs of their samples that differ clearly, 15 are in the right order. A twelfth impurity gave no result. It's much worse for dopants that give free carriers. For five in Si, 3C-SiC and GaN, the measured added resistivity is typically four times r²SCAN's, and can be far more, probably because the carriers' own scattering is left out. So these values aren't those of a crystal with that many free carriers. The change in the force constants is cut off beyond the nearest atoms, in every method alike. Against r²SCAN's own forces for a frozen sound wave, on ten dopants, that put the bonds' part of the scattering off by about 10% in the middle of the acoustic band, and by a typical factor of 1.5 (2.7 at worst) at the lowest frequencies tested, either way. Against published calculations of 12 defects, r²SCAN's added resistivity is within 40% for nine. For three shallow dopants it's about two to four times smaller than theirs, which we haven't explained."}, "results": {"r²SCAN": {"mean_conductivity_at_300_K_without_free_carriers_W_per_m_K": {"pure": 412, "1e17 per cm³": 406, "1e18 per cm³": 377, "1e19 per cm³": 285, "1e20 per cm³": 126, "1e21 per cm³": 31.5}, "defects_per_cm3_that_lower_it_by": {"a tenth": 1.3e+18, "half": 3.3e+19}, "with_1e20_defects_per_cm3": {"fall_at_300_K_percent": 69, "added_thermal_resistivity_at_300_K_m_K_per_kW": 5.5, "conductivity_at_300_K_with_part_of_the_scattering_W_per_m_K": {"the change of mass alone": 127, "the change of the bonds alone": 274}, "other_conductivities_W_per_m_K": {"across c, at 300 K": {"pure": 438, "with_defects": 132}, "along c, at 300 K": {"pure": 360, "with_defects": 115}, "at 200 K": {"pure": 898, "with_defects": 167}, "at 400 K": {"pure": 260, "with_defects": 104}, "at 600 K": {"pure": 150, "with_defects": 77.8}, "with boundaries that limit free paths to 20 nm, at 300 K": {"pure": 32.1, "with_defects": 25.2}, "with boundaries that limit free paths to 100 nm, at 300 K": {"pure": 93.8, "with_defects": 53.8}, "with boundaries that limit free paths to 1000 nm, at 300 K": {"pure": 233, "with_defects": 83.3}}, "below_which_half_of_the_heat_is_carried_by_relaxation_times_at_300_K": {"frequency_THz": {"pure": 5.1}, "free_path_nm": {"pure": 700}}, "mean_scattering_rates_of_phonons_at_300_K_per_ns": {"2 THz": {"by_the_defects": 6.3, "by_their_mass_alone": 4.2, "by_their_bonds_alone": 0.093, "in_the_pure_crystal": 1.9}, "3 THz": {"by_the_defects": 370, "by_their_mass_alone": 54, "by_their_bonds_alone": 0.49, "in_the_pure_crystal": 6.6}, "4 THz": {"by_the_defects": 270, "by_their_mass_alone": 760, "by_their_bonds_alone": 1.7, "in_the_pure_crystal": 6.6}, "6 THz": {"by_the_defects": 58, "by_their_mass_alone": 130, "by_their_bonds_alone": 15, "in_the_pure_crystal": 22}, "8 THz": {"by_the_defects": 63, "by_their_mass_alone": 62, "by_their_bonds_alone": 120, "in_the_pure_crystal": 30}, "12 THz": {"by_the_defects": 96, "by_their_mass_alone": 68, "by_their_bonds_alone": 69, "in_the_pure_crystal": 100}}}, "lowest_resonance": {"frequency_THz": 3.3}, "the_guest's_neighbours": [{"to": "3 C", "distance_Å": 2.0, "stretching_constant_eV_per_Å2": 9.2}, {"to": "1 C", "distance_Å": 2.03, "stretching_constant_eV_per_Å2": 8.6}], "Si's_neighbours_in_the_pure_crystal": [{"to": "4 C", "distance_Å": 1.89, "stretching_constant_eV_per_Å2": 10.0}], "principal_stiffnesses_against_moving_that_atom_alone_eV_per_Å2": {"Pt": [19.5, 19.5, 19.5], "Si in the pure crystal": [25.7, 26.5, 26.5]}}, "HSE06": {"mean_conductivity_at_300_K_without_free_carriers_W_per_m_K": {"pure": 454, "1e17 per cm³": 447, "1e18 per cm³": 411, "1e19 per cm³": 305, "1e20 per cm³": 132, "1e21 per cm³": 32.5}, "defects_per_cm3_that_lower_it_by": {"a tenth": 1.1e+18, "half": 2.9e+19}, "with_1e20_defects_per_cm3": {"fall_at_300_K_percent": 71, "added_thermal_resistivity_at_300_K_m_K_per_kW": 5.4, "conductivity_at_300_K_with_part_of_the_scattering_W_per_m_K": {"the change of mass alone": 132, "the change of the bonds alone": 302}, "other_conductivities_W_per_m_K": {"across c, at 300 K": {"pure": 482, "with_defects": 137}, "along c, at 300 K": {"pure": 396, "with_defects": 120}, "at 200 K": {"pure": 973, "with_defects": 171}, "at 400 K": {"pure": 287, "with_defects": 109}, "at 600 K": {"pure": 165, "with_defects": 82.3}, "with boundaries that limit free paths to 20 nm, at 300 K": {"pure": 33.0, "with_defects": 25.9}, "with boundaries that limit free paths to 100 nm, at 300 K": {"pure": 98.2, "with_defects": 55.4}, "with boundaries that limit free paths to 1000 nm, at 300 K": {"pure": 251, "with_defects": 85.9}}, "below_which_half_of_the_heat_is_carried_by_relaxation_times_at_300_K": {"frequency_THz": {"pure": 5.1}, "free_path_nm": {"pure": 820}}, "mean_scattering_rates_of_phonons_at_300_K_per_ns": {"2 THz": {"by_the_defects": 6.2, "by_their_mass_alone": 4.2, "by_their_bonds_alone": 0.081, "in_the_pure_crystal": 1.8}, "3 THz": {"by_the_defects": 330, "by_their_mass_alone": 54, "by_their_bonds_alone": 0.43, "in_the_pure_crystal": 6.0}, "4 THz": {"by_the_defects": 300, "by_their_mass_alone": 750, "by_their_bonds_alone": 1.5, "in_the_pure_crystal": 5.9}, "6 THz": {"by_the_defects": 59, "by_their_mass_alone": 140, "by_their_bonds_alone": 13, "in_the_pure_crystal": 20}, "8 THz": {"by_the_defects": 63, "by_their_mass_alone": 63, "by_their_bonds_alone": 120, "in_the_pure_crystal": 30}, "12 THz": {"by_the_defects": 97, "by_their_mass_alone": 69, "by_their_bonds_alone": 68, "in_the_pure_crystal": 91}}}, "lowest_resonance": {"frequency_THz": 3.3}, "the_guest's_neighbours": [{"to": "3 C", "distance_Å": 1.99, "stretching_constant_eV_per_Å2": 10.0}, {"to": "1 C", "distance_Å": 2.01, "stretching_constant_eV_per_Å2": 9.4}], "Si's_neighbours_in_the_pure_crystal": [{"to": "4 C", "distance_Å": 1.88, "stretching_constant_eV_per_Å2": 10.5}], "principal_stiffnesses_against_moving_that_atom_alone_eV_per_Å2": {"Pt": [20.4, 20.5, 20.5], "Si in the pure crystal": [26.4, 27.1, 27.1]}}, "PBEsol": {"mean_conductivity_at_300_K_without_free_carriers_W_per_m_K": {"pure": 415, "1e17 per cm³": 408, "1e18 per cm³": 377, "1e19 per cm³": 280, "1e20 per cm³": 122, "1e21 per cm³": 30.4}, "defects_per_cm3_that_lower_it_by": {"a tenth": 1.1e+18, "half": 2.9e+19}, "with_1e20_defects_per_cm3": {"fall_at_300_K_percent": 71, "added_thermal_resistivity_at_300_K_m_K_per_kW": 5.8, "conductivity_at_300_K_with_part_of_the_scattering_W_per_m_K": {"the change of mass alone": 123, "the change of the bonds alone": 271}, "other_conductivities_W_per_m_K": {"across c, at 300 K": {"pure": 440, "with_defects": 127}, "along c, at 300 K": {"pure": 363, "with_defects": 111}, "at 200 K": {"pure": 888, "with_defects": 159}, "at 400 K": {"pure": 262, "with_defects": 100}, "at 600 K": {"pure": 151, "with_defects": 75.2}, "with boundaries that limit free paths to 20 nm, at 300 K": {"pure": 31.6, "with_defects": 24.7}, "with boundaries that limit free paths to 100 nm, at 300 K": {"pure": 92.0, "with_defects": 52.1}, "with boundaries that limit free paths to 1000 nm, at 300 K": {"pure": 230, "with_defects": 80.2}}, "below_which_half_of_the_heat_is_carried_by_relaxation_times_at_300_K": {"frequency_THz": {"pure": 4.9}, "free_path_nm": {"pure": 850}}, "mean_scattering_rates_of_phonons_at_300_K_per_ns": {"2 THz": {"by_the_defects": 8.3, "by_their_mass_alone": 5.1, "by_their_bonds_alone": 0.11, "in_the_pure_crystal": 2.2}, "3 THz": {"by_the_defects": 730, "by_their_mass_alone": 76, "by_their_bonds_alone": 0.59, "in_the_pure_crystal": 6.0}, "4 THz": {"by_the_defects": 160, "by_their_mass_alone": 800, "by_their_bonds_alone": 2.0, "in_the_pure_crystal": 5.8}, "6 THz": {"by_the_defects": 52, "by_their_mass_alone": 110, "by_their_bonds_alone": 22, "in_the_pure_crystal": 23}, "8 THz": {"by_the_defects": 74, "by_their_mass_alone": 60, "by_their_bonds_alone": 120, "in_the_pure_crystal": 35}, "12 THz": {"by_the_defects": 100, "by_their_mass_alone": 67, "by_their_bonds_alone": 71, "in_the_pure_crystal": 100}}}, "lowest_resonance": {"frequency_THz": 3.2}, "the_guest's_neighbours": [{"to": "3 C", "distance_Å": 1.99, "stretching_constant_eV_per_Å2": 10.2}, {"to": "1 C", "distance_Å": 2.01, "stretching_constant_eV_per_Å2": 9.6}], "Si's_neighbours_in_the_pure_crystal": [{"to": "4 C", "distance_Å": 1.89, "stretching_constant_eV_per_Å2": 10.1}], "principal_stiffnesses_against_moving_that_atom_alone_eV_per_Å2": {"Pt": [19.5, 19.5, 19.5], "Si in the pure crystal": [24.6, 25.3, 25.3]}}}, "agreement": "At 300 K, 1e20 of these defects per cm³ lower the mean conductivity by 69% in r²SCAN, 71% in HSE06 and 71% in PBEsol. So the methods agree closely on the added resistivity, whose largest value is 1.08 times the smallest. Beside that of the Si that it replaces, the guest's mean stiffness is 26% lower in r²SCAN, 24% lower in HSE06 and 22% lower in PBEsol. In every method the change of mass alone scatters more than that of the bonds. The lowest resonance is at 3.3 THz in r²SCAN, 3.3 THz in HSE06 and 3.2 THz in PBEsol.", "structure": {"host": {"cell_in_Å": {"r²SCAN": {"a": 3.076, "c": 10.071}, "HSE06": {"a": 3.069, "c": 10.048}, "PBEsol": {"a": 3.079, "c": 10.08}}, "sites_in_r²SCAN": [["Si", "2a", 0.0, 0.0, 0.0], ["Si", "2b", 0.3333, 0.6667, 0.25], ["C", "2a", 0.0, 0.0, 0.1874], ["C", "2b", 0.3333, 0.6667, 0.4381]], "starting_structure": "a calculated one from the Alexandria database"}, "the_guest's_place_in_r²SCAN_as_fractions_of_the_cell": [0.334, 0.667, 0.248], "nearby_atoms_in_r²SCAN_in_Å_from_the_guest_with_x_along_a_and_y_in_the_plane_of_a_and_b": [["Pt", 0.0, 0.0, 0.0], ["C", 0.0, -1.89, -0.66], ["C", -1.64, 0.95, -0.66], ["C", 1.64, 0.95, -0.66], ["C", 0.0, 0.0, 2.02], ["Si", 1.54, 0.89, -2.57], ["Si", 0.0, -1.78, -2.57], ["Si", -1.54, 0.89, -2.57], ["Si", -1.54, 2.72, 0.04], ["Si", 1.58, -2.7, 0.04], ["Si", 3.13, -0.02, 0.04], ["Si", 1.54, 2.72, 0.04], ["Si", -3.13, -0.02, 0.04], ["Si", -1.58, -2.7, 0.04], ["Si", 0.0, -1.83, 2.57], ["Si", -1.58, 0.91, 2.57], ["Si", 1.58, 0.91, 2.57]]}, "notes": {"on all the methods": ["These values are for this defect alone, spread at random, with no clusters or precipitates. The higher concentrations may be far more than the crystal can dissolve.", "A charged defect comes with free carriers or with other defects that balance its charge, and their own scattering is left out, as is any heat that carriers conduct. For a shallow dopant, the free carriers can scatter more than the dopant does.", "The charge's pull on the ions is included only within the supercell. In 16 tests in r²SCAN, carrying it on to 11 Å by Coulomb's law typically raised the added resistivity by about 10% (from −4 to +21%), so it's probably a little low here, unless other charges screen that pull. The rates at the lowest frequencies typically rose by half, and at most nearly threefold, while some others fell. In 56 more tests it moved the lowest resonance by over 10% in about a tenth, and at most by a factor of two.", "Spin–orbit coupling is left out.", "In r²SCAN, the added resistivity at 1e20 per cm³ changes by 4.3% without the finest mesh of wavevectors, by relaxation times, and by 0.98% if the second neighbours' own force constants come from the strain alone.", "In the small supercell, one k-point leaves a force of up to 0.30 eV/Å in r²SCAN on the structure that was relaxed with several. So the defect feels its periodic images strongly there, and the other methods' differences from r²SCAN are less sure.", "The pure crystal's own force constants and scattering rates were calculated once beforehand, in 392 core-hours, which the runs below leave out.", "VASP prints its BRMIX warning once in a charged cell's first, rough run, since that starts from neutral atoms' density. That one is harmless."], "on r²SCAN": ["Left free, it lost some of the symmetry of r²SCAN's structure in the small supercell, but gained only 4 meV by that. The single k-point lacks that symmetry too and is the likely cause, so it was relaxed again with the symmetry held, and that is the structure used."]}, "run_times": ["r²SCAN relaxation in VASP, 3 runs (72 to 256 atoms): 257 to 856 s each on 32 vCPUs (AMD EPYC, Intel Xeon).", "r²SCAN relaxation in VASP (72 atoms): 48 s on 16 vCPUs (Intel Xeon).", "r²SCAN force constants in VASP (72 atoms): 1,160 s on 16 vCPUs (AMD EPYC).", "the change in the force constants, and the supercell's stability, 4 runs: 1 to 3 s each on 4 vCPUs (AMD EPYC, Intel Xeon).", "r²SCAN force constants in VASP, 3 runs (256 atoms): 1,757 to 3,285 s each on 32 vCPUs (AMD EPYC, Intel Xeon).", "the T-matrix, and the Boltzmann equation in phono3py, 3 runs: 250 to 404 s each on 16 vCPUs (AMD EPYC, Intel Xeon).", "the scattering's phase shifts, for any resonances, 3 runs: 82 to 92 s each on 16 vCPUs (AMD EPYC).", "HSE06 relaxation in VASP (72 atoms): 310 s on 16 vCPUs (AMD EPYC).", "HSE06 force constants in VASP (72 atoms): 1,571 s on 16 vCPUs (AMD EPYC).", "PBEsol relaxation in VASP (72 atoms): 96 s on 16 vCPUs (Intel Xeon).", "PBEsol force constants in VASP (72 atoms): 307 s on 16 vCPUs (AMD EPYC)."]}